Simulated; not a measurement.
{"formula": "Li3BN2", "space_group": "I4_1/amd", "property": "band gap", "method": {"name": "HSE06, without phonons or spin–orbit coupling, but for the values that name the coupling", "program": "dft", "known_error": "In our tests on crystals other than halides to which it gave 4 to 6 eV, HSE06 missed 14 measured band gaps by 0.4 eV on average, nearly always too narrow, and 28 edges of absorption by as much, either way."}, "structure": {"origin_choice": 2, "cell": {"a": 6.57, "c": 10.261}, "sites": [["Li", "8e", 0, 0.25, 0.0001], ["Li", "16g", 0.2752, 0.5252, 0.875], ["B", "8e", 0, 0.25, 0.2278], ["N", "16h", 0, 0.0464, 0.2233]], "relaxed_in": "r²SCAN", "starting_structure": "a calculated one from the Materials Project"}, "values": {"band_gap_eV": 4.51, "gap_type": "direct", "valence_top_at": "Γ", "conduction_bottom_at": "Γ", "least_direct_gap_eV": 4.51, "band_gap_with_spin_orbit_eV": 4.51}, "ground_state": {"method": "r²SCAN", "program": "dft", "energy_above_hull_meV_per_atom": 0, "band_gap_eV": 3.85, "magnetic_order": "none"}, "notes_on_the_results": {"notes": ["Spin–orbit coupling doesn't change the gap in r²SCAN on this structure, and so is taken not to change HSE06's."]}, "run_times": {"this_property": ["HSE06 single point with band energies (24 atoms, 3×3×3 k-mesh, bands at 4 k-points): 8 s on 16 vCPUs (AMD EPYC).", "r²SCAN+SOC single point with band energies (24 atoms, 75 k-points, with a search for the band edges over many further k-points): 14 s on 16 vCPUs (AMD EPYC).", "Together these used 5.9 vCPU-minutes.", "Of these, the runs added for a study of the band edges with spin–orbit coupling (methods run: r²SCAN+SOC) used 3.7 vCPU-minutes.", "A calculation may also rest on runs that weren't added for it."]}}